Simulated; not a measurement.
{"formula": "YPS", "space_group": "Pnma", "property": "relaxed structure and formation energy", "method": {"name": "r²SCAN", "program": "dft", "known_error": "On compounds other than oxides and halides in our tests, it missed measured formation enthalpies by 0.06 eV per atom and volumes by 1.6% on average. Its competing phases and elements may have used one too. Put on one zero, their energies agreed within 0.13 meV per atom in nine of ten, but about one magnetic run in fifty ended in another state."}, "notes": ["A learned potential took the relaxation's first steps, and DFT finished it. No distortion of lower symmetry was looked for, except any that an order of spins or orbitals brings, so the crystal may be unstable against one.", "The hull is built from a list of measured and predicted phases of these elements, in the same method. Most of those were relaxed by a learned potential and then loosely by DFT, which in a few left the potential's cell as it was.", "In our tests the cohesive energies of 22 transition metals missed by 0.4 eV per atom on average, and a compound carries its elements' errors in proportion.", "A label such as Y1 counts that element's sites, in the structure's order.", "The formation energy is relative to hcp Y (ferromagnetic in r²SCAN, unlike the real metal; the moments lower that metal by about 40 meV per Y atom), black P (measured enthalpies usually start from red P or else from white P, which lies higher) and orthorhombic S₈.", "Our list of phases has no other structure of this formula, so none was compared."], "caution": "Some of these results are doubtful; see the notes after them.", "values": {"formation_energy_eV_per_atom": -1.805, "energy_above_hull_meV_per_atom": 0, "cohesive_energy_eV_per_atom": 5.29, "band_gap_eV": 0.52, "gap_is_direct": false, "least_direct_gap_eV": 0.55, "density_g_per_cm3": 4.2, "volume_Å3_per_atom": 20.02, "magnetic_order": "none", "dimensions_of_bonding": 3, "is_polar": false, "nearest_neighbours_Å": {"P–P": 2.24, "Y–S": 2.74}, "neighbours": {"Y1": "5 S at 2.74 to 2.83 Å and 4 P (2 at 2.91 and 2 at 3.12 Å)", "Y2": "5 S at 2.78 to 2.90 Å and 4 P (2 at 3.10 and 2 at 3.13 Å)", "P": "2 P at 2.24 and 2.26 Å (101° apart) and 4 Y at 2.91 to 3.13 Å", "S1": "5 Y (1 at 2.74, 3 at 2.78 and 1 at 2.83 Å)", "S2": "5 Y at 2.76 to 2.90 Å"}, "shortest_distances_of_other_pairs_Å": {"Y–Y": 3.78}, "lowest_mixture_of_other_formulas": [{"formula": "Y2S3", "space_group": "Ia-3", "share_of_atoms": 0.556, "formation_energy_eV_per_atom": -2.408, "structure_is_by_analogy": true}, {"formula": "YP5", "space_group": "P2_1/m", "share_of_atoms": 0.333, "formation_energy_eV_per_atom": -0.655, "structure_is_from": "the Materials Project"}, {"formula": "YP", "space_group": "Fm-3m", "share_of_atoms": 0.111, "formation_energy_eV_per_atom": -1.872, "structure_is_from": "the Materials Project"}], "energy_above_that_mixture_meV_per_atom": -41}, "structure": {"cell": {"a": 5.378, "b": 5.335, "c": 16.744}, "sites": [["Y", "4c", 0.0124, 0.25, 0.147], ["Y", "4c", 0.4855, 0.25, 0.8619], ["P", "8d", 0.2043, 0.5386, 0.9972], ["S", "4c", 0.0089, 0.25, 0.3162], ["S", "4c", 0.4867, 0.25, 0.6888]], "relaxed_in": "r²SCAN", "before_relaxation": {"source": "a calculated one from the Materials Project", "space_group": "Pnma", "cell": {"a": 5.375, "b": 5.333, "c": 16.746}, "sites": [["Y", "4c", 0.0142, 0.25, 0.1468], ["Y", "4c", 0.4835, 0.25, 0.8618], ["P", "8d", 0.2036, 0.5392, 0.9971], ["S", "4c", 0.0108, 0.25, 0.316], ["S", "4c", 0.485, 0.25, 0.6886]]}}, "notes_on_the_results": {"notes": ["With a gap as narrow as this crystal's, r²SCAN can put the wrong valley lowest, as it does in Ge.", "Through its 4 P and 5 S, each Y shares faces with 4 Y, edges with 8 Y, and corners with 4 Y.", "The Y₂S₃ in the mixture lies 9 meV per atom below a measured form, which is in space group P2_1/m (COD 4030479).", "The relaxed crystal is itself among the listed phases, one from the Materials Project, and the Materials Project or the COD lists a sample in its space group.", "No moments survive from a start with parallel spins.", "The band gap is indirect, from a point near k = (0.3, 0.01, 0.03) to the zone-boundary point k = (0.5, 0, 0). At their nearest, the two edges' k-points lie 0.23 Å⁻¹ apart. The least direct gap lies at the zone-boundary point k = (0.5, 0, 0). Here k is in the reciprocal axes of the conventional cell.", "At its size, the gap in r²SCAN is typically 20 to 40% too narrow, by our tests, and can be under half the real one."]}, "run_times": {"relaxation_and_ground_state": ["The learned potential PET-MAD, first guess at the structure, which DFT may not use (24 atoms): 11 s on 4 vCPUs (Intel Xeon).", "r²SCAN single point (24 atoms, 18 k-points, spin-polarised): 19 s on 4 vCPUs (AMD EPYC).", "r²SCAN single point, 2 runs (24 atoms): 10 s (96 k-points) and 12 s (100 k-points) on 16 vCPUs (AMD EPYC).", "r²SCAN relaxation (24 atoms, 36 k-points, 5 steps): 14 s on 16 vCPUs (AMD EPYC).", "r²SCAN single point with band energies, 3 runs (24 atoms, 50 k-points): from 14 s (bands at 47 k-points) to 20 s (bands at 91 k-points) on 16 vCPUs (AMD EPYC), summing to 48 s.", "Together these used 24 vCPU-minutes."]}}